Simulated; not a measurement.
{"series": "A molecule parts over two of the surface's atoms (the etchant: HF; the surface: zinc-blende ZnS(110), with one H₂S for each top Zn, a third of them split into SH and H; the atoms to which its halves are drawn: Zn and SH)", "what_changes": "the proton's relay", "about": "These values are gathered from the members' own records, and the series may have further members that aren't given here. A pair of members is compared in the methods that have both. The methods disagree on it if two put it in opposite orders, each by more than any stated margin, and it's otherwise too close to tell if one is within that margin. Signs are counted likewise. A percentage is null where the mean size is within the margin. Agreement between methods doesn't show that they're right.", "quantities": [{"quantity": "the adsorption energy, in eV", "methods_and_checks": ["Plane-wave PAW DFT on slabs in the DFT code, with no zero-point terms. A learned potential proposed the structures, r²SCAN+rVV10 converged them, and any other method is a single point on those. This sort of step hasn't been checked against measurements. Where 17 saddles from the same search were set against experiments, mostly for small molecules on silicon and metals, r²SCAN+rVV10's energy from the gas was off by 0.38 eV on average (70% of their mean size), and too low in 16. RPBE has no dispersion term, so can put a state that dispersion binds, as it does a large adsorbed molecule, far too high. The methods' agreement is therefore also counted without it."], "members": [{"member": "HF", "note": "Its own record lists a doubt.", "HSE06-D3(BJ)": -0.92, "rev-vdW-DF2": -0.91, "RPBE": -0.44, "ωB97M-V": -0.95}, {"member": "H₂O", "note": "Its own record lists a doubt.", "HSE06-D3(BJ)": -1.1, "rev-vdW-DF2": -1.08, "RPBE": -0.51, "ωB97M-V": -1.11}, {"member": "NH₃", "note": "Its own record lists a doubt. ", "HSE06-D3(BJ)": -1.29, "rev-vdW-DF2": -1.26, "RPBE": -0.58, "ωB97M-V": -1.23}, {"member": "none", "note": "Its own record lists a doubt. Its path frees another of the surface's groups than the named one. Its path starts after some of the surface's atoms have changed their bonds, whose barrier wasn't calculated.", "HSE06-D3(BJ)": -0.4, "rev-vdW-DF2": -0.41, "RPBE": -0.16, "ωB97M-V": -0.42}]}, {"quantity": "the reaction energy, in eV", "methods_and_checks": ["Plane-wave PAW DFT on slabs in the DFT code, with no zero-point terms. A learned potential proposed the structures, r²SCAN+rVV10 converged them, and any other method is a single point on those. This sort of step hasn't been checked against measurements. Where 17 saddles from the same search were set against experiments, mostly for small molecules on silicon and metals, r²SCAN+rVV10's energy from the gas was off by 0.38 eV on average (70% of their mean size), and too low in 16. RPBE has no dispersion term, so can put a state that dispersion binds, as it does a large adsorbed molecule, far too high. The methods' agreement is therefore also counted without it. A relay comes back unchanged, so it can't change this energy. Any differences here only show which forms of the surface and the product each case's search found."], "members": [{"member": "HF", "note": "Its own record lists a doubt. It's to the lowest product found.", "r²SCAN+rVV10": 0.09, "HSE06-D3(BJ)": 0.33, "rev-vdW-DF2": 0.13, "RPBE": -0.04, "ωB97M-V": 0.18}, {"member": "H₂O", "note": "Its own record lists a doubt. It's to the lowest product found.", "r²SCAN+rVV10": 0.12, "HSE06-D3(BJ)": 0.37, "rev-vdW-DF2": 0.15, "RPBE": -0.08, "ωB97M-V": 0.2}, {"member": "NH₃", "note": "Its own record lists a doubt. This value counts from a form of the surface 0.08 eV below the prepared one in r²SCAN+rVV10. ", "r²SCAN+rVV10": 0.12, "HSE06-D3(BJ)": 0.37, "rev-vdW-DF2": 0.15, "RPBE": -0.08, "ωB97M-V": 0.2}, {"member": "none", "note": "Its own record lists a doubt. Its path frees another of the surface's groups than the named one. Its path starts after some of the surface's atoms have changed their bonds, whose barrier wasn't calculated. It's to the lowest product found, which is at another bond or site than the path.", "r²SCAN+rVV10": 0.11, "HSE06-D3(BJ)": 0.34, "rev-vdW-DF2": 0.13, "RPBE": -0.07, "ωB97M-V": 0.19}], "agreement": {"margin": 0.03, "all methods but RPBE": {"on_each_member's_sign": {"agree": 4, "disagree": 0}, "on_each_pair's_order": {"agree": 0, "disagree": 0, "too_close_to_tell": 6}}, "all methods": {"on_each_member's_sign": {"agree": 0, "disagree": 4}, "on_each_pair's_order": {"agree": 0, "disagree": 2, "too_close_to_tell": 4}}, "HSE06-D3(BJ) against r²SCAN+rVV10": {"on_each_member's_sign": {"agree": 4, "disagree": 0}, "on_each_pair's_order": {"agree": 0, "disagree": 0, "too_close_to_tell": 6}, "mean_difference": 0.243, "mean_absolute_difference_as_percent_of_the_mean_size": 220.5, "mean_absolute_difference_in_changes_between_members_as_percent_of_their_mean_size": null}, "rev-vdW-DF2 against r²SCAN+rVV10": {"on_each_member's_sign": {"agree": 4, "disagree": 0}, "on_each_pair's_order": {"agree": 0, "disagree": 0, "too_close_to_tell": 6}, "mean_difference": 0.03, "mean_absolute_difference_as_percent_of_the_mean_size": 27.3, "mean_absolute_difference_in_changes_between_members_as_percent_of_their_mean_size": null}, "ωB97M-V against r²SCAN+rVV10": {"on_each_member's_sign": {"agree": 4, "disagree": 0}, "on_each_pair's_order": {"agree": 0, "disagree": 0, "too_close_to_tell": 6}, "mean_difference": 0.0825, "mean_absolute_difference_as_percent_of_the_mean_size": 75.0, "mean_absolute_difference_in_changes_between_members_as_percent_of_their_mean_size": null}, "RPBE against r²SCAN+rVV10": {"on_each_member's_sign": {"agree": 0, "disagree": 4}, "on_each_pair's_order": {"agree": 0, "disagree": 0, "too_close_to_tell": 6}, "mean_difference": -0.177, "mean_absolute_difference_as_percent_of_the_mean_size": 161.4, "mean_absolute_difference_in_changes_between_members_as_percent_of_their_mean_size": null}}}]}